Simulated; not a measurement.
{"formula": "FrK2Cu3As2", "space_group": "R-3m", "property": "spin–orbit splittings at the band edges", "method": {"name": "r²SCAN with spin–orbit coupling", "program": "dft", "known_error": "In our tests on 11 semiconductors with no atom heavier than tellurium, r²SCAN's split-off energies were typically 5% under the measured ones (in Carrier and Wei, arXiv:cond-mat/0403409), while its gaps are usually too narrow, and its spin splittings have had only one test against measurement (Sakano et al., arXiv:1205.3005)."}, "notes": ["The bands, and so the gap, were made self-consistent with spin–orbit coupling, with no atom moved.", "The crystal has an inversion, which with time reversal keeps every level twofold, so no band's spins are split.", "Coordinates of k are in the reciprocal axes of the conventional cell.", "The remaining notes are on the crystal's structure and ground state.", "Nearly all the compounds of Fr from which the hull is built are copies of like elements' compounds, so a missing competing phase is likelier than usual.", "The gap in r²SCAN+rVV10 is typically 20 to 30% too narrow, by our tests."], "values": {"r²SCAN_gap_without_the_coupling_eV": 1.26, "r²SCAN_gap_with_the_coupling_eV": 1.21, "valence_top_at": "zone-boundary point k = (0, 0, 1.5)", "conduction_bottom_at": "zone-boundary point k = (0, 0, 1.5)", "valence_spin_splitting_meV": 0, "valence_spin_splitting_coefficient_α_eV_Å": 0, "conduction_spin_splitting_meV": 0, "conduction_spin_splitting_coefficient_α_eV_Å": 0}, "structure": {"cell": {"a": 5.839, "c": 20.944}, "sites": [["Fr", "3a", 0, 0, 0], ["K", "6c", 0, 0, 0.4122], ["Cu", "9d", 0.5, 0, 0.5], ["As", "6c", 0, 0, 0.2435]], "relaxed_in": "r²SCAN+rVV10", "starting_structure": "a guess, made by putting other elements into another crystal's structure, with its cell estimated from like compounds, by learned potentials and a fit to DFT's volumes"}, "ground_state": {"method": "r²SCAN+rVV10", "program": "dft", "energy_above_hull_meV_per_atom": 0, "magnetic_order": "none"}, "notes_on_the_results": {"notes": ["Without the coupling, neither edge is a threefold level that lies clear of the other bands, so no split-off energy is given."]}, "run_times": {"this_property": ["r²SCAN single point, 2 runs (8 atoms): 10 s (4×4×4 k-mesh) and 16 s (196 k-points) on 4 vCPUs (AMD EPYC).", "r²SCAN single point with band energies, 2 runs (8 atoms, 4×4×4 k-mesh): 10 s (bands at 12 k-points) and 15 s (bands at 48 k-points) on 4 vCPUs (AMD EPYC).", "r²SCAN+SOC single point with band energies (8 atoms, 4×4×4 k-mesh, with a search for the band edges over many further k-points): 70 s on 16 vCPUs (AMD EPYC).", "Together these used 22 vCPU-minutes."]}}